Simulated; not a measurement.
{"step": "CH3OH* → CH2OH* + H*", "covered_by": "(EtCp)*, 3 in the cell, or 1.9 a nm²", "abbreviations": {"EtCp": "ethylcyclopentadienyl, C7H9"}, "face": "Ru(0001)", "about": "Part of a network of reactions for the thermal atomic layer deposition of Ru on itself. The slab was cut from the crystal at rev-vdW-DF2's lattice (a = 2.711, c = 4.276 Å), and is 6.4 Å thick, with its lowest 50% of atoms held. In rev-vdW-DF2's tests of this slab with Cl, CO and an adatom, a finer k-mesh than the energies' moved an energy of adsorption by up to 0.01 eV (0.5%), a wider cell (where the site was the same) by 0.01 eV (0.6%), and more held layers by 0.07 eV (3.3%), where the percentages are of those energies' mean size.", "method": "Plane-wave PAW DFT in our DFT code. rev-vdW-DF2 made the structures and vibrations, from starts that learned potentials proposed, and r²SCAN+rVV10, optB88-vdW and RPBE are single points on those structures. optB88-vdW is close kin to rev-vdW-DF2, so their agreement shows little. RPBE has no dispersion, so it binds large fragments too weakly, to the slab and to each other. A star marks what is adsorbed. Energies are electronic, with no zero-point energy unless they say so. PET-MAD ran with D3 dispersion. The slab is Ru100, with its lowest 50 atoms held, in a cell of 1.59 nm² by 25 Å, with a dipole correction. Its k-mesh is 2×2 shifted for structures and 3×3 shifted for energies, which are extrapolated from a Gaussian smearing of 0.2 eV. Each energy had a search for lower electronic states. rev-vdW-DF2's also tested for a magnet, and the other methods have spin only where it found one. In a bond or a structure the slab's atoms are marked (s) and the layer's (l), and z is from the slab's highest atom under the layer alone. Atoms count as bonded within 1.22 times the sum of their covalent radii plus 0.1 Å, and hollows of different stacking aren't told apart. Wavenumbers are with the slab held still, so by the reduced mass the stretch of a bond to one of its atoms is too low, by up to about half where that atom is much the lighter. The layer is held still too, so the stretch of a heavy atom's bond to one of its light atoms can be several times too low. The layer's copies are spectators, and whatever the equation names is added to them. Every structure has that same count, which stay whole on the slab but are arranged anew, and its energy is taken against the layer alone, as its own search arranged it, which needn't be the lowest way. What is added can squeeze the spectators into the rest of a small cell, which can cost more than on a wide face at this coverage. Only a metal atom that is added, bare or in a complex, may bond to spectators, and not if one of its ligands is their like. Any other bond to one counts as another species, and so as another step. Whether such a layer would form, or last at a process's temperature, isn't tested here. Each reactant and product is at its lowest found, in a cell of its own with the whole layer.", "the_layer_alone_in_rev-vdW-DF2": {"copies_by_their_bonds": {"C to 1 Ru (×4); C to 2 Ru": 2, "C to 1 Ru (×5)": 1}}, "search": "The learned potential PET-MAD began 18 scans and 40 guesses with the bonds half made, tried tops in 64 further arrangements of the spectators, and refined the lowest. DFT tried 3 of its lowest paths, and a lower one may exist. Moves between sites, of the spectators too, are taken to be faster than the step.", "known_errors": ["Against 15 barriers of small molecules on Ru, Rh, Ir and NiAl, derived from measurements (three are those of functionals that match molecular beams, one of them RPBE), the mean absolute error was 0.41 eV (46% of the mean size) in rev-vdW-DF2, 0.50 (55%) in r²SCAN+rVV10, 0.35 (39%) in optB88-vdW and 0.16 (18%) in RPBE. On average rev-vdW-DF2 put the 7 from the gas 0.56 eV (77%) too low, the 5 splittings on the surface 0.29 eV (31%) too low and the 3 recombinations 0.28 eV (22%) too high. In rev-vdW-DF2, 29 differences between them of over 0.2 eV (0.87 on average) were 58% off, and 86% had the right sign. So rev-vdW-DF2 missed our pass mark (0.2 eV and 25%, with differences under 50% off and 85% right in sign). RPBE met it. Trends between faces are barely tested. No measured case had a halogen, a precursor or a large ligand, or was on Mo or a silicide.", "That check is of clean faces. Among spectators only two values were checked, water's binding among O on Ru and CO's barrier to burning among O on Rh (with 0.44 of a layer, against the measured 0.5), and the mean absolute error was 0.18 eV (20% of the mean size) in rev-vdW-DF2, 0.33 (37%) in r²SCAN+rVV10, 0.18 (21%) in optB88-vdW and 0.27 (30%) in RPBE. These are too few for a pass.", "A lower arrangement may exist. A fragment that is no step's reactant has seldom had such a start.", "Of 161 random states and tops on covered faces, a search twice as long from another seed found one lower by over 0.1 eV for 29 (18%), by 1.12 eV at most, and only a higher one for 25. It found one for 1 of the 2 that had none.", "In 14 random cases with no spin in the narrower cells, VASP's r²SCAN+rVV10 gave the saddles' heights over their two ends within 0.008 eV of this program's on average (1.0% of their mean size), and 0.04 eV at worst."], "outcome": "The top is a saddle that was converged on DFT's forces, with a negative curvature along its mode. DFT relaxations from its two sides gave the structures before and after it. Those could stop at 0.05 eV/Å, so either may be a shelf and no true minimum.", "top_above_the_reactants_eV": {"covered": {"rev-vdW-DF2": 0.72, "r²SCAN+rVV10": 0.67, "optB88-vdW": 0.84, "RPBE": 1.27, "range": "0.60 eV, 69% of their mean size (0.17 eV without RPBE)"}, "clean": {"rev-vdW-DF2": 0.66, "r²SCAN+rVV10": 0.64, "optB88-vdW": 0.77, "RPBE": 0.88}}, "top_above_the_free_molecule_eV": {"covered": {"rev-vdW-DF2": 0.17, "r²SCAN+rVV10": 0.04, "optB88-vdW": 0.2, "RPBE": 1.29, "range": "1.25 eV, 294% of their mean size (0.16 eV without RPBE)", "signs": "agree"}, "clean": {"rev-vdW-DF2": -0.1, "r²SCAN+rVV10": -0.27, "optB88-vdW": -0.01, "RPBE": 0.76}}, "top_above_the_products_eV": {"covered": {"rev-vdW-DF2": 1.03, "r²SCAN+rVV10": 1.16, "optB88-vdW": 0.95, "RPBE": 0.95, "range": "0.21 eV, 21% of their mean size (0.21 eV without RPBE)"}, "clean": {"rev-vdW-DF2": 0.91, "r²SCAN+rVV10": 0.99, "optB88-vdW": 0.87, "RPBE": 0.81}}, "reaction_energy_eV": {"covered": {"rev-vdW-DF2": -0.31, "r²SCAN+rVV10": -0.49, "optB88-vdW": -0.11, "RPBE": 0.32, "range": "0.81 eV, 263% of their mean size (0.38 eV without RPBE)", "signs": "differ, but only by RPBE's"}, "clean": {"rev-vdW-DF2": -0.25, "r²SCAN+rVV10": -0.35, "optB88-vdW": -0.1, "RPBE": 0.07}}, "rise_of_the_top_from_the_clean_face_eV": {"rev-vdW-DF2": 0.28, "r²SCAN+rVV10": 0.32, "optB88-vdW": 0.21, "RPBE": 0.53, "range": "0.32 eV, 96% of their mean size (0.11 eV without RPBE)", "signs": "agree"}, "rates": {"about": "By transition-state theory, at kT/h over the highest in free energy of the top and the two sides, with no tunnelling, diffusion or count of equivalent paths. Where two fragments meet, a constant is per site, and is to be multiplied by both coverages. The adsorbate's atoms vibrate harmonically on a rigid slab, with imaginary modes and those under 50 cm⁻¹ raised to that, which understates the entropy of what is loosely bound. They leave out the layer's own vibrations and the entropy of its arrangements.", "°C": [200, 300, 400], "forward": {"rev-vdW-DF2_zero_point_change_to_the_top_eV": -0.15, "rev-vdW-DF2_prefactor_over_the_top_at_300_°C_per_s": "1.5e+11", "log10_rate_constant_per_s": {"rev-vdW-DF2": [5.1, 6.2, 6.9], "r²SCAN+rVV10": [5.7, 6.6, 7.3], "optB88-vdW": [3.9, 5.2, 6.1], "RPBE": [-0.7, 1.4, 2.8], "range": [6.4, 5.2, 4.5], "range_without_RPBE": [1.8, 1.4, 1.2]}}, "backward": {"rev-vdW-DF2_zero_point_change_to_the_top_eV": 0.0, "rev-vdW-DF2_prefactor_over_the_top_at_300_°C_per_s": "2.8e+13", "log10_rate_constant_per_s": {"rev-vdW-DF2": [2.3, 4.3, 5.7], "r²SCAN+rVV10": [1.0, 3.2, 4.8], "optB88-vdW": [3.2, 5.1, 6.4], "RPBE": [3.2, 5.1, 6.4], "range": [2.2, 1.9, 1.6], "range_without_RPBE": [2.2, 1.9, 1.6]}}, "from_the_gas": {"about": "Of an ideal gas that is trapped at every collision, and then either leaves or takes this step, on 15 sites a nm². It assumes a free way to where the path begins, which may be a ready hole in the layer, so the real chance may be orders of magnitude lower.", "collisions_per_site_and_s_at_10_Pa": [14000.0, 13000.0, 12000.0], "log10_chance_per_collision_if_the_way_in_is_free": {"rev-vdW-DF2": [-4.9, -4.7, -4.5], "r²SCAN+rVV10": [-3.5, -3.5, -3.5], "optB88-vdW": [-5.2, -4.9, -4.7], "RPBE": [-16.7, -14.4, -12.8], "range": [13.2, 10.9, 9.3], "range_without_RPBE": [1.7, 1.4, 1.2]}}}, "in_rev-vdW-DF2": {"apart": {"CH3OH*": "no bond to the slab", "CH2OH*": "C to 2 Ru; H to 1 Ru; O to 1 Ru", "H*": "H to 3 Ru"}, "along_the_path": {"before": {"eV_against_the_top_on_the_structures_mesh": -0.67, "parting_C1–H2_Å": 1.1, "bonded": "no bond to the slab"}, "top": {"eV_against_the_top_on_the_structures_mesh": 0.0, "parting_C1–H2_Å": 1.47, "bonded": "C to 1 Ru; H to 1 Ru"}, "after": {"eV_against_the_top_on_the_structures_mesh": -0.8, "parting_C1–H2_Å": 2.67, "bonded": "C to 2 Ru; H to 3 Ru; O to 1 Ru"}}, "at_the_top": {"bonds_to_the_slab_Å": {"C1–Ru(s)": [2.31], "H2–Ru(s)": [1.7]}, "own_bonds_Å": {"C1–H3": 1.1, "C1–H4": 1.1, "C1–O5": 1.44, "O5–H6": 0.99}, "bader_charge_e": -0.21, "bader_charges_e": {"C1": 0.28, "H2": -0.03, "H3": 0.05, "H4": 0.02, "O5": -1.06, "H6": 0.52}, "work_function_eV": {"the_layer_alone": 3.76, "with_it": 3.59}, "wavenumbers_cm-1": "958i 120 135 180 221 393 509 561 737 907 1044 1155 1283 1391 1742 2923 3004 3224", "to_the_nearest_spectators_Å": ["O5–H(l) 2.25", "H3–H(l) 2.45", "H4–H(l) 3.51"], "structure_Å": "C1 0.00 0.00 2.17; H2 1.17 0.05 1.28; H3 -0.84 -0.69 2.28; H4 0.70 -0.15 3.00; O5 -0.54 1.34 2.20; H6 0.21 1.98 2.07; Ru(s) 0.30 -0.57 -0.05; H(l) -2.75 1.09 2.50; H(l) -1.40 -3.07 2.27; H(l) 2.62 -3.01 2.30"}}, "notes": ["CH3OH* is bound differently on the clean face (O to 1 Ru), so the two faces' values are of unlike states.", "Some of the clean face's values are from a cell of another width."], "doubts": ["The barrier to getting through the layer from the gas has no estimate here, and may be what limits this step."], "run_times": ["a search for a fragment's layers with the learned potential PET-MAD (244 atoms): 4,527 s on 16 vCPUs (AMD EPYC).", "anneals by molecular dynamics, and relaxations with a learned potential, and not DFT (148 atoms): 138 s on one shared H100.", "relaxations with a learned potential, and not DFT (148 atoms): 2 s on one shared H100.", "rev-vdW-DF2 relaxation of a slab in our DFT code, 4 runs (148 atoms): 525 to 856 s each on 16 vCPUs (AMD EPYC).", "rev-vdW-DF2 single point on a slab in our DFT code, with a search for lower electronic states, 4 runs (148 to 154 atoms): 71 to 1,345 s each on 16 vCPUs (AMD EPYC, Intel Xeon).", "a search for a fragment's poses with the learned potential PET-MAD (106 atoms): 218 s on 16 vCPUs (AMD EPYC).", "a search for a step's saddles with the learned potential PET-MAD, 2 runs (106 to 154 atoms): 1,497 to 1,890 s each on 16 vCPUs (AMD EPYC).", "a search for a fragment's poses among spectators with the learned potential PET-MAD (154 atoms): 660 s on 16 vCPUs (AMD EPYC).", "rev-vdW-DF2 search for a saddle and its ends in our DFT code, with the learned potential PET-MAD choosing the steps (154 atoms): 2,690 s on 16 vCPUs (AMD EPYC).", "r²SCAN+rVV10 single point on a slab in our DFT code, with a search for lower electronic states, 2 runs (148 to 154 atoms): 371 to 762 s each on 16 vCPUs (AMD EPYC, Intel Xeon).", "optB88-vdW single point on a slab in our DFT code, with a search for lower electronic states, 2 runs (148 to 154 atoms): 160 to 455 s each on 16 vCPUs (AMD EPYC, Intel Xeon).", "RPBE single point on a slab in our DFT code, with a search for lower electronic states, 2 runs (148 to 154 atoms): 97 to 116 s each on 16 vCPUs (AMD EPYC).", "rev-vdW-DF2 force constants of an adsorbate by finite differences in our DFT code (154 atoms): 1,782 s on 16 vCPUs (Intel Xeon)."]}